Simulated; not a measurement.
{"formula": "NiFe2I8", "space_group": "C2/m", "property": "magnetic ordering temperature, exchange couplings and magnons", "method": {"name": "r²SCAN+U+rVV10 (U = 2.4 eV on Ni and 2.5 eV on Fe) fit to collinear orders' energies, with a classical Monte Carlo", "program": "The DFT code and UppASD 6.0.2", "known_error": "On oxides and fluorides with a U it was mostly too low, and came within a quarter of the measured ordering temperature for 7 of 9 in our first test but only 1 of 11 in a second, where it gave 0.1 to 2 times the measured one, and it was far too high for a ferromagnetic iodide."}, "notes": ["The couplings are from the energies of collinear orders, with the relaxed crystal held. 17 runs were made, in cells of up to 22 atoms. The k-meshes have 12 to 24 points.", "The Curie–Weiss temperature is much rougher than an ordering temperature, and can have the wrong sign where couplings compete.", "With a U the couplings and magnons may still be too strong. Classical spins order too low, which can hide that in the temperature.", "The values leave out spin–orbit coupling.", "The remaining notes are on the crystal's structure and ground state.", "In our tests on five chlorides and bromides, the gap in r²SCAN with a U was up to 1.5 eV too narrow.", "With spin–orbit coupling a gap in r²SCAN+U+rVV10 is usually too narrow, so it needn't be nearer the real one than the gap without.", "r²SCAN+U+rVV10 can choose the wrong magnetic order, or give one to a crystal that really has none."], "caution": "Some of these results are doubtful; see the notes after them.", "values": {"neel_temperature_K": null}, "structure": {"cell": {"a": 14.177, "b": 8.479, "c": 6.741, "beta": 91.99}, "sites": [["Ni", "2a", 0, 0, 0], ["Fe", "4i", 0.1714, 0, 0.6173], ["I", "4i", 0.1674, 0, 0.2362], ["I", "4i", 0.3421, 0, 0.725], ["I", "8j", 0.08, 0.2321, 0.7684]], "relaxed_in": "r²SCAN+U+rVV10 (U = 2.4 eV on Ni and 2.5 eV on Fe)", "starting_structure": "a calculated one from the Open Quantum Materials Database"}, "ground_state": {"method": "r²SCAN+U+rVV10", "program": "dft", "energy_above_hull_meV_per_atom": 92, "magnetic_order": "antiferromagnetic"}, "notes_on_the_results": {"notes": ["The fit is too poor for any of the figures below to be given as a value. Such a misfit comes from couplings of more than two spins, from orbitals that are filled differently in different orders, or from longer couplings than could be fitted.", "They are fitted to E = −Σ J e·e over pairs of unit vectors, so a positive J favours parallel spins. There are 7 couplings, out to 6.7 Å, which take in those of longer bonds. Of the couplings, 6 are too small to tell from none, and taken as none. The fit misses the energies by 9.2 meV per spin, where those energies span 46 meV per spin. The spins are Ni 2.0 and Fe 5.0 μB, by the orders' net moments.", "The chief couplings in meV, each with the first atom's number of such neighbours and how their spins lie: Ni–Fe −22.8 (2 at 4.75 Å, opposed).", "All of one atom's couplings add up to: Ni +45.7, Fe +22.8 meV. In such a sum each counts as positive where it favours this order. In the model, parallel spins lie 30 meV per spin above this order, with the structure held.", "In the model this order is stable against every small turn, so no spiral, canting or other order lies lower.", "In a classical Monte Carlo (UppASD) it is disordered even at a twenty-fifth of the 125 K of mean field, so no ordering temperature or magnons are given. Its couplings of over a twentieth of the strongest join the spins only into small groups. The Curie–Weiss temperature is −65 K for these classical spins.", "With the same couplings, quantum spins that all had one S would have mean-field and Curie–Weiss temperatures (S + 1)/S times as large as these classical ones. But the model's moments differ in size, and if the real spins do too, no such factor holds.", "The remaining notes are on the crystal's structure and ground state.", "The crystal's relaxation moved far from the starting structure.", "The ground state's band edges weren't searched for again with spin–orbit coupling, so its gap with that may be too wide."]}, "run_times": {"this_property": ["r²SCAN+U+rVV10 single point, 14 runs (22 atoms, spin-polarised): from 14 s (12 k-points) to 32 s (16 k-points) on 16 vCPUs (Intel Xeon), summing to 4.9 min.", "r²SCAN+U+rVV10 single point, 3 runs (11 atoms, 24 k-points, spin-polarised): 26 to 35 s each on 4 vCPUs (Intel Xeon), summing to 90 s.", "UppASD, classical Heisenberg Monte Carlo temperature scan with the model's ground state and spin waves (6 spins and 4 couplings per cell, supercells of some thousands of spins): 7 s on 16 vCPUs (AMD EPYC).", "Together these used 86 vCPU-minutes."]}}